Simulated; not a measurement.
{"formula": "Lu2MoO6", "space_group": "I-42m", "property": "band gap under pressure", "method": {"name": "r²SCAN, from cells of slightly less and more volume with the shape and atoms relaxed, at 0 K", "program": "dft", "known_error": "In our tests of r²SCAN on nine mostly stiff crystals without moments, the gap's dE/d ln V was on average 1.0 eV from the measured one and its dE/dP 7 meV per GPa, though a soft crystal's error per GPa can be many times that."}, "notes": ["The remaining notes are on the crystal's structure and ground state.", "In a wide-gap oxide of Ti, V, Nb, Ta, Mo or W, the gap in r²SCAN is typically 0 to 15% below the measured edge of absorption, by our tests."], "values": {"gap_slope_with_pressure_meV_per_GPa": -15.9, "gap_slope_with_log_volume_eV": 2.29, "least_direct_gap_slope_with_log_volume_eV": 1.21, "hydrostatic_bulk_modulus_GPa": 144}, "structure": {"cell": {"a": 4.007, "c": 15.108}, "sites": [["Lu", "4e", 0, 0, 0.3144], ["Mo", "2a", 0, 0, 0], ["O", "4d", 0, 0.5, 0.25], ["O", "8i", 0.2458, 0.2458, 0.0718]], "relaxed_in": "r²SCAN", "starting_structure": "a calculated one from the Alexandria database"}, "ground_state": {"method": "r²SCAN", "program": "dft", "energy_above_hull_meV_per_atom": 63, "band_gap_eV": 3.66, "magnetic_order": "none"}, "notes_on_the_results": {"notes": ["With 2% less and more volume (steps of 0.02 in ln V), and the shape and atoms relaxed, the pressure changes by +3.01 and −2.75 GPa, which is a bulk modulus of 144 GPa. Each 1% of volume changes a by 0.37% and c by 0.26%.", "The r²SCAN gap changes by −47 meV when squeezed and by +45 meV when stretched, so dE/d ln V is 2.29 eV and dE/dP is −15.9 meV per GPa.", "The least direct gap changes by −27 meV when squeezed and by +22 meV when stretched, so its dE/d ln V is 1.21 eV and its dE/dP is −8.4 meV per GPa.", "The remaining notes are on the crystal's structure and ground state.", "The crystal lies 63 meV per atom above another structure of this formula, one from the Materials Project in space group C2/c."]}, "run_times": {"this_property": ["r²SCAN relaxation in a fixed cell, 5 runs (9 atoms, 400 k-points): from 10 s (1 step) to 16 s (2 steps) on 16 vCPUs, summing to 64 s.", "r²SCAN single point with band energies, 3 runs (9 atoms): from 10 s (72 k-points, bands at 36 k-points) to 12 s (64 k-points, bands at 43 k-points) on 4 vCPUs (AMD EPYC), summing to 33 s.", "Together these used 19 vCPU-minutes."]}}